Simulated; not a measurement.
{"material": "amorphous Si₉₅Al₅ oxynitride with 50% N", "family": "silicate glasses and oxynitrides", "design": {"base": "Si", "second": "Al", "second_percent": 5, "third": null, "third_percent": 0, "fourth": null, "fourth_percent": 0, "nitrogen": 50}, "nominal_atomic_percent": {"Al": 1.94, "N": 30.62, "O": 30.62, "Si": 36.82}, "method": "One cell of this glass, which learned potentials quenched from the melt and DFT then relaxed. One cell's values scatter about the glass's. Springs kept the hot anions from pairing. So fast a quench leaves more disorder than a real glass has, and the composition may really crystallise or unmix. VASP then calculated the cells in r²SCAN+rVV10 at one k-point, without spin. A cell counts as relaxed if no force is over 0.15 eV/Å. A learned potential proposes how the ions follow a strain or a field, and directions in which it slides are pinned. That can leave one cell's modulus a fifth too high. The moduli are Voigt's averages, an upper bound. Neighbours are counted within 1.32 times the cation's usual distance to its three nearest anions, and their means are over the cations. The mean bond length averages each kind of bond's median. The formation energy is from the elements' crystals and molecules, whose runs had their own cutoff and k-meshes, with no correction. The electrons' responses are plain r²SCAN's. The spectrum is of independent electrons on a finer mesh, with the empty bands raised by HSE06's shift. Tauc's line is fitted where α is 30,000 to 200,000 per cm, and no gap is given where it ends well below the cells' lowest transitions. The index is at 633 nm, from ε∞ in a finite field, with that spectrum's dispersion.", "check_against_measurements": {"summary": "Against measurements on dense films and bulk glasses of oxides and oxynitrides, this method's mean error, and its root-mean-square error in a change, were: density 1% low and 5% (45 cases); Young's modulus 18% low and 21% (29 cases); index 1% high and 3% (34 cases); dielectric constant κ 3% low and 37% (76 cases); Tauc gap 13% low and 23% (31 cases, and 1 with no value). Over amorphous materials of all sorts, they were 1% high and 2% for 50 bond lengths, and 1% high and 13% for 53 coordination numbers. No formation energy or thermal conductivity was compared.", "properties": {"density": {"bar": "met", "least_change_taken_as_resolved": "12%"}, "Young's modulus": {"bar": "missed, with an error in a change of 21% (23% among films), against a bar of 11% and 64% for predicting no change", "least_change_taken_as_resolved": "26%"}, "refractive index": {"bar": "missed, with an error in a change of 4.1% among films, against a bar of 3.5% and 19% for predicting no change", "least_change_taken_as_resolved": "7%"}, "dielectric constant κ": {"bar": "missed, with an error in a change of 37% (45% among films), against a bar of 15% and 90% for predicting no change", "least_change_taken_as_resolved": "57%"}, "Tauc gap": {"bar": "missed, with an error in a change of 23%, against a bar of 9% and 39% for predicting no change", "least_change_taken_as_resolved": "26%"}, "mean bond length": {"bar": "missed, with an error in a change of 2.7% among films, against a bar of 2% and 22% for predicting no change", "least_change_taken_as_resolved": "4%"}, "mean coordination number": {"bar": "missed, with an error in a change of 13% (15% among films), against a bar of 10% and 69% for predicting no change", "least_change_taken_as_resolved": "17%"}}}, "atoms_in_the_cell": {"Al": 2, "N": 30, "O": 30, "Si": 36}, "density_g_per_cm3": 2.827, "youngs_modulus_gpa": 156.39, "mean_coordination": 4.053, "mean_bond_length_angstrom": 1.701, "formation_energy_ev_per_atom": -1.911, "static_dielectric_constant": 7.263, "refractive_index": 1.789, "tauc_gap_ev": 5.659, "bulk_modulus_gpa": 93.632, "shear_modulus_gpa": 64.009, "electronic_dielectric_constant": 3.138, "hse06_gap_between_levels_at_gamma_ev": 5.009, "failures": [], "structure_from_the_learned_potential": {"cubic_cell_side_angstrom": 10.496, "positions_angstrom": {"Al": [[5.512, 5.889, 6.912], [8.166, 8.952, 2.769]], "N": [[2.813, 8.081, 5.543], [6.631, 4.274, 6.834], [0.549, 6.522, 5.75], [9.762, 5.961, 0.352], [2.155, 9.779, 9.534], [9.145, 0.827, 5.385], [0.603, 1.723, 7.223], [5.403, 5.953, 10.21], [2.765, 7.531, 10.487], [1.315, 0.657, 1.339], [9.27, 8.199, 4.563], [10.324, 5.715, 3.211], [7.768, 7.681, 9.61], [8.312, 2.146, 7.978], [1.246, 3.787, 1.606], [5.211, 8.894, 10.082], [2.575, 5.755, 3.616], [4.347, 7.469, 3.351], [1.901, 2.302, 9.697], [8.395, 8.644, 6.821], [9.417, 3.749, 6.068], [10.178, 8.384, 9.412], [4.046, 2.392, 4.97], [1.795, 7.181, 8.01], [9.136, 7.844, 1.748], [0.595, 9.438, 6.381], [3.885, 10.057, 1.295], [6.576, 3.642, 1.352], [6.222, 6.829, 5.472], [2.533, 5.0, 9.674]], "O": [[3.048, 0.171, 6.469], [1.243, 8.002, 3.476], [5.714, 7.266, 7.962], [10.152, 2.194, 3.032], [1.451, 1.22, 4.879], [6.743, 9.326, 1.801], [9.694, 5.69, 8.087], [8.062, 10.22, 8.993], [1.408, 4.335, 7.449], [10.437, 3.791, 9.673], [8.31, 1.839, 0.249], [5.702, 1.707, 7.148], [10.279, 0.735, 9.584], [7.051, 8.583, 4.139], [7.71, 5.751, 2.401], [3.821, 5.45, 7.2], [1.483, 3.624, 4.249], [5.033, 9.438, 5.172], [9.269, 10.267, 2.942], [5.901, 3.247, 9.246], [2.923, 10.036, 3.737], [2.608, 1.904, 2.807], [7.519, 3.907, 4.162], [7.811, 4.716, 9.632], [3.743, 5.272, 1.468], [3.237, 2.496, 7.571], [5.941, 1.044, 0.774], [8.55, 5.945, 5.773], [5.352, 4.907, 3.434], [7.611, 1.694, 2.868]], "Si": [[9.197, 7.592, 0.092], [6.676, 2.878, 7.836], [0.981, 2.154, 2.13], [9.378, 5.008, 9.536], [3.525, 9.076, 10.414], [1.348, 0.481, 6.304], [4.26, 1.93, 6.498], [2.695, 7.418, 3.96], [1.42, 8.168, 9.383], [8.596, 8.747, 8.537], [9.465, 2.113, 6.644], [1.447, 3.825, 10.395], [9.002, 1.164, 3.599], [9.229, 6.166, 1.968], [6.058, 7.471, 9.495], [1.27, 4.772, 3.1], [2.461, 5.545, 8.023], [5.55, 8.019, 4.483], [6.79, 4.494, 2.832], [1.412, 7.824, 6.491], [5.609, 9.953, 0.927], [1.303, 0.703, 10.109], [7.111, 2.001, 1.335], [3.462, 9.62, 5.229], [4.13, 5.785, 2.935], [8.739, 1.143, 9.352], [2.514, 2.385, 4.421], [1.715, 2.755, 8.016], [10.046, 5.322, 6.547], [2.752, 0.26, 2.281], [9.457, 9.526, 5.737], [6.348, 4.448, 10.29], [3.643, 6.005, 0.044], [7.837, 4.4, 5.66], [0.037, 7.139, 4.18], [7.819, 7.558, 5.504]]}}, "structure_relaxed_by_dft": {"cubic_cell_side_angstrom": 10.49, "positions_angstrom": {"Al": [[5.505, 5.869, 6.901], [8.16, 8.955, 2.752]], "N": [[2.817, 8.092, 5.539], [6.631, 4.269, 6.832], [0.56, 6.519, 5.743], [9.768, 5.959, 0.345], [2.145, 9.774, 9.527], [9.144, 0.827, 5.38], [0.6, 1.726, 7.217], [5.398, 5.949, 10.215], [2.757, 7.529, 10.479], [1.313, 0.66, 1.34], [9.275, 8.203, 4.576], [10.315, 5.707, 3.208], [7.756, 7.681, 9.614], [8.307, 2.152, 7.981], [1.242, 3.782, 1.607], [5.199, 8.886, 10.069], [2.57, 5.758, 3.607], [4.35, 7.464, 3.351], [1.898, 2.302, 9.689], [8.386, 8.648, 6.827], [9.415, 3.75, 6.066], [10.163, 8.378, 9.406], [4.068, 2.376, 4.96], [1.796, 7.179, 8.005], [9.128, 7.836, 1.75], [0.598, 9.437, 6.39], [3.878, 10.05, 1.29], [6.56, 3.633, 1.357], [6.224, 6.818, 5.476], [2.524, 5.0, 9.663]], "O": [[3.061, 0.173, 6.485], [1.245, 8.0, 3.47], [5.713, 7.237, 7.96], [10.139, 2.195, 3.036], [1.467, 1.213, 4.878], [6.739, 9.325, 1.79], [9.677, 5.688, 8.08], [8.042, 10.219, 9.006], [1.385, 4.348, 7.432], [10.425, 3.775, 9.663], [8.3, 1.837, 0.259], [5.696, 1.694, 7.163], [10.269, 0.731, 9.568], [7.062, 8.536, 4.11], [7.705, 5.744, 2.384], [3.814, 5.436, 7.178], [1.493, 3.616, 4.245], [5.056, 9.431, 5.168], [9.265, 10.265, 2.923], [5.892, 3.244, 9.246], [2.956, 10.044, 3.736], [2.614, 1.904, 2.808], [7.528, 3.912, 4.159], [7.806, 4.71, 9.64], [3.734, 5.262, 1.467], [3.229, 2.526, 7.553], [5.922, 1.045, 0.77], [8.555, 5.949, 5.764], [5.352, 4.91, 3.435], [7.59, 1.684, 2.874]], "Si": [[9.191, 7.59, 0.094], [6.67, 2.874, 7.836], [0.979, 2.155, 2.138], [9.374, 5.001, 9.527], [3.513, 9.075, 10.402], [1.351, 0.483, 6.309], [4.262, 1.939, 6.498], [2.698, 7.419, 3.96], [1.412, 8.164, 9.375], [8.575, 8.748, 8.538], [9.461, 2.115, 6.641], [1.447, 3.824, 10.388], [8.989, 1.16, 3.601], [9.228, 6.16, 1.962], [6.051, 7.463, 9.493], [1.267, 4.77, 3.1], [2.458, 5.546, 8.01], [5.557, 8.005, 4.477], [6.786, 4.489, 2.831], [1.417, 7.826, 6.486], [5.598, 9.945, 0.916], [1.298, 0.705, 10.101], [7.094, 1.995, 1.34], [3.484, 9.624, 5.233], [4.124, 5.782, 2.934], [8.729, 1.148, 9.349], [2.533, 2.384, 4.424], [1.705, 2.76, 8.009], [10.07, 5.311, 6.548], [2.749, 0.262, 2.279], [9.453, 9.525, 5.741], [6.339, 4.442, 10.292], [3.637, 6.001, 0.045], [7.837, 4.408, 5.66], [0.032, 7.137, 4.175], [7.823, 7.549, 5.509]]}}, "run_times": ["melt and quench on the learned potential PET-MAD-S 1.6 (with VASP's single points, to correct its pressure), 6 runs (98 atoms): 2,689 to 7,415 s each on 4 vCPUs (AMD EPYC, Intel Xeon).", "r²SCAN+rVV10 relaxation in VASP, 6 runs (98 atoms): 260 to 406 s each on 16 vCPUs (AMD EPYC).", "r²SCAN response to a field in VASP, 4 runs (98 atoms): 749 to 1,140 s each on 16 vCPUs (AMD EPYC).", "r²SCAN+rVV10 force constants in VASP, 4 runs (98 atoms): 375 to 517 s each on 16 vCPUs (AMD EPYC).", "r²SCAN+rVV10 elastic constants in VASP, 6 runs (98 atoms): 522 to 880 s each on 16 vCPUs (AMD EPYC, Intel Xeon).", "HSE06 levels in VASP, 4 runs (98 atoms): 90 to 146 s each on 16 vCPUs (AMD EPYC, Intel Xeon).", "r²SCAN optical spectrum in VASP, 4 runs (98 atoms): 305 to 1,321 s each on 16 vCPUs (AMD EPYC, Intel Xeon)."]}